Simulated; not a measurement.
{"formula": "Ag2GeTe2S", "space_group": "Cmc2_1", "property": "point defect", "of": {"defect": "F on S's site"}, "method": {"name": "r²SCAN+rVV10 supercell at one k-point, searched from several starting structures in PBEsol, corrected for its size, and set against HSE06's band edges", "program": "VASP 6.6.1, with our DFT code for the band edges and the permittivity, and pydefect 0.10.1 for the correction"}, "notes": ["Charges from +1 to −1 were calculated, in a supercell of 48 atoms whose images lie 10.0 Å apart. There, at one mean-value k-point, away from Γ, VASP relaxed eleven defect structures with PBEsol, and then, with r²SCAN+rVV10, the best at each charge that the defect held. A relaxation stops, often at its first step in the second functional, once it is predicted to gain under 4 meV more in the first or 8 meV in the second, and that gain is counted. One that runs out of steps may have up to 50 meV left. The size correction (after Kumagai and Oba) uses a static permittivity of 12.4 to 16.2 by axis, from our DFT code's perturbation theory with r²SCAN. That functional gives this crystal a direct gap of only 0.48 eV, so the permittivity is a rough one, from a coarse k-mesh that avoids the points of high symmetry.", "Only the nearest neighbours are listed, so longer bonds may be left out.", "The remaining notes are on the crystal's structure and ground state.", "r²SCAN+rVV10 puts Cu's and Ag's filled d levels too high, so such a compound's gap is typically 0.6 to 1.1 eV too narrow, and can close."], "caution": "Some of these results are doubtful; see the notes after them.", "structure": {"cell": {"a": 13.102, "b": 7.352, "c": 6.824}, "sites": [["Ag", "8b", 0.1386, 0.1679, 0], ["Ge", "4a", 0, 0.355, 0.4977], ["Te", "8b", 0.1633, 0.1932, 0.3988], ["S", "4a", 0, 0.3616, 0.8517]], "relaxed_in": "r²SCAN+rVV10", "starting_structure": "a calculated one from the Alexandria database"}, "values": {"host_band_gap_eV": 0.68, "stable_charges": null, "transition_levels": [{"charges": "0/-1", "above_valence_band_eV": null, "below_conduction_band_eV": null}], "formation_energy_with_fermi_level_at_valence_band_top_eV": {"0": null, "-1": 0.79}, "formation_energy_with_fermi_level_in_mid_gap_eV": null, "growth_for_these_energies": {"favours_the_defect": "most", "chemical_potentials_from_elements_at_0_K_eV": {"F": -3.28, "S": -0.53}, "in_equilibrium_with": ["the phases into which the crystal would decompose, in its place", "elemental Te", "solid GeS₂ from the Materials Project", "solid GeTe from Alexandria", "solid Ge₃F₈ from the Materials Project"]}}, "ground_state": {"method": "r²SCAN+rVV10", "program": "our DFT code", "energy_above_hull_meV_per_atom": 59, "magnetic_order": "none"}, "notes_on_the_results": {"notes": ["Aligned by the mean electrostatic potential, HSE06's valence-band top lies 0.29 eV below r²SCAN+rVV10's, and its conduction-band bottom 0.16 eV above r²SCAN+rVV10's, whose gap is 0.23 eV with the supercell's settings. These values leave out spin–orbit coupling, which narrows the ground state's gap by 0.03 eV. Unless it is said below, a deep level stays put while those edges move, so its depth changes by that edge's shift.", "At a charge of −1, it has 1 Ge at 1.81 Å, where S had 2 Ge at 2.31 to 2.42 Å and 2 Ag at 2.52 Å (of which 2 Ag are now 2.82 to 3.02 Å away and 1 Ge is now 2.64 Å away), and lies 1.1 Å off the site, and one Ge atom has moved 0.8 Å towards the defect's site.", "These energies put the crystal 59 meV per atom above its competing phases of other formulas, so it is taken as level with them, which narrows the chemical potentials' range or fixes them.", "By a count of its electrons it could be a donor, but no run at a positive charge gave a state that is counted. r²SCAN's valence band lies above HSE06's, and may cover a donor level. So any level near that band may be wrong, and a positive charge may be stable. The hole at a charge of 0 may then be deep, so that charge's energy and levels aren't settled. That charge may be the lowest in mid-gap, so the energy there isn't settled.", "These numbers aren't settled, and are only for information. The charges that came out stable are 0 and −1. With the Fermi level at the valence-band top, the formation energy came out at 0.74 eV at a charge of 0. Counted from the valence-band top, the runs put the level (0/−1) at 0.05 eV. In mid-gap the formation energy came out at 0.45 eV.", "F₂ is taken as no richer than at 1000 K and 1 bar, and all else is at 0 K. No growth is in equilibrium with so unstable a crystal. Its own atoms' chemical potentials are on average 0.06 eV higher than those that are used, and one element's may be many times that, which would shift the formation energies, but not the levels."], "on_the_method": {"known_error": "Twenty donors' levels were 0.15 eV from measured ones on average, but the seven deeper than 0.1 eV were 0.4 off and the worst 1.4; formation energies were 0.5 eV off for Schottky and Frenkel pairs, nearly all in halides, and a like calculation of neutral oxygen vacancies was 0.8 eV off."}}, "run_times": {"this_property": ["Our DFT code, r²SCAN single point, 2 runs (12 atoms): 17 s (36 k-points) and 28 s (120 k-points) on 4 vCPUs (AMD EPYC).", "Our DFT code, r²SCAN single point with band energies, 2 runs (12 atoms, 72 k-points): 29 s (bands at 22 k-points) and 3.0 min (bands at 86 k-points) on 4 vCPUs (AMD EPYC).", "Our DFT code, HSE06 single point with band energies, 2 runs (12 atoms, 48 k-points): 3.8 min (bands at 4 k-points) and 3.8 min (bands at 5 k-points) on 16 vCPUs (AMD EPYC).", "Our DFT code, HSE06 single point (12 atoms, 48 k-points): 2.4 min on 16 vCPUs (AMD EPYC).", "Our DFT code, r²SCAN single point with band energies (12 atoms, 64 k-points, bands at 4 k-points): 19 s on 4 vCPUs (AMD EPYC).", "Our DFT code, r²SCAN DFPT permittivity and Born charges with their ground state (12 atoms, 36 k-points): 4.6 min on 16 vCPUs (AMD EPYC).", "Our DFT code, r²SCAN DFPT Γ-point phonons with their ground state (12 atoms, 36 k-points): 36 min on 16 vCPUs (AMD EPYC).", "pydefect, finite-size charge corrections, 10 runs: 1 to 2 s each on 4 vCPUs (Intel Xeon), summing to 19 s.", "Its runs, timed or not, include those on the perfect crystal, and any on an element, but not those behind its hull of competing phases."]}}